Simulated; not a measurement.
{"material": "amorphous Sn₅₅In₃₅Ga₁₀ oxide", "family": "amorphous oxide semiconductors", "design": {"base": "Sn", "second": "In", "second_percent": 35, "third": "Ga", "third_percent": 10, "fourth": null, "fourth_percent": 0}, "nominal_atomic_percent": {"Ga": 3.6, "In": 12.61, "O": 63.96, "Sn": 19.82}, "method": "One cell of this glass, which learned potentials quenched from the melt and DFT then relaxed. One cell's values scatter about the glass's. Springs kept the hot anions from pairing. So fast a quench leaves more disorder than a real glass has, and the composition may really crystallise or unmix. VASP then calculated the cells in r²SCAN+rVV10 at one k-point, without spin. A cell counts as relaxed if no force is over 0.15 eV/Å. A learned potential proposes how the ions follow a strain or a field, and directions in which it slides are pinned. That can leave one cell's modulus a fifth too high. The moduli are Voigt's averages, an upper bound. Neighbours are counted within 1.32 times the cation's usual distance to its three nearest anions, and their means are over the cations. The mean bond length averages each kind of bond's median. The formation energy is from the elements' crystals and molecules, whose runs had their own cutoff and k-meshes, with no correction. The electrons' responses are plain r²SCAN's. ε∞ is from our DFT code, by perturbation theory on a 3×3×3 mesh, with the cells as VASP had relaxed them. The ions' part of κ is VASP's, with Born charges from a finite field at one k-point. The spectrum is VASP's, of independent electrons on a 3×3×3 mesh, with the empty bands raised by HSE06's shift. Tauc's line is fitted where α is 30,000 to 200,000 per cm, and no gap is given where it ends well below the cells' lowest transitions. The index is at 633 nm, from our DFT code's ε∞, with that spectrum's dispersion.", "check_against_measurements": {"summary": "Against measurements on dense films and bulk glasses of oxides and oxynitrides, this method's mean error, and its root-mean-square error in a change, were: density 1% low and 5% (45 cases); Young's modulus 18% low and 21% (29 cases); index 1% high and 3% (34 cases); dielectric constant κ 3% low and 37% (76 cases); Tauc gap 13% low and 23% (31 cases, and 1 with no value). Over amorphous materials of all sorts, they were 1% high and 2% for 50 bond lengths, and 1% high and 13% for 53 coordination numbers. No formation energy or thermal conductivity was compared. Those cases had ε∞ from VASP's finite field at one k-point, so the index and κ with our DFT code's ε∞ haven't been compared with measurements.", "properties": {"density": {"bar": "met", "least_change_taken_as_resolved": "12%"}, "Young's modulus": {"bar": "missed, with an error in a change of 21% (23% among films), against a bar of 11% and 64% for predicting no change", "least_change_taken_as_resolved": "26%"}, "refractive index": {"bar": "missed, with an error in a change of 4.1% among films, against a bar of 3.5% and 19% for predicting no change", "least_change_taken_as_resolved": "7%"}, "dielectric constant κ": {"bar": "missed, with an error in a change of 37% (45% among films), against a bar of 15% and 90% for predicting no change", "least_change_taken_as_resolved": "57%"}, "mean bond length": {"bar": "missed, with an error in a change of 2.7% among films, against a bar of 2% and 22% for predicting no change", "least_change_taken_as_resolved": "4%"}, "mean coordination number": {"bar": "missed, with an error in a change of 13% (15% among films), against a bar of 10% and 69% for predicting no change", "least_change_taken_as_resolved": "17%"}}}, "atoms_in_the_cell": {"Ga": 4, "In": 12, "O": 62, "Sn": 19}, "density_g_per_cm3": 6.454, "youngs_modulus_gpa": 94.631, "mean_coordination": 5.571, "mean_bond_length_angstrom": 2.076, "formation_energy_ev_per_atom": -1.781, "static_dielectric_constant": 14.588, "refractive_index": 2.124, "bulk_modulus_gpa": 103.239, "shear_modulus_gpa": 35.12, "electronic_dielectric_constant": 4.257, "hse06_gap_between_levels_at_gamma_ev": 2.04, "failures": [], "structure_from_the_learned_potential": {"cubic_cell_side_angstrom": 10.821, "positions_angstrom": {"Ga": [[2.698, 7.236, 2.866], [7.477, 5.216, 2.021], [8.67, 10.797, 1.271], [6.812, 3.174, 8.52]], "In": [[0.838, 9.807, 2.318], [0.743, 0.544, 10.077], [0.829, 7.0, 9.63], [1.394, 4.837, 4.586], [4.665, 4.984, 2.89], [3.31, 9.143, 8.085], [6.472, 2.291, 3.305], [3.767, 2.902, 5.843], [6.511, 8.038, 2.522], [3.685, 6.721, 6.169], [9.291, 4.707, 7.369], [3.649, 7.704, 0.109]], "O": [[7.022, 6.709, 0.916], [9.979, 8.271, 9.194], [8.133, 3.392, 3.849], [4.726, 1.258, 10.55], [4.599, 1.7, 2.68], [10.279, 6.912, 0.459], [3.348, 5.918, 4.28], [7.065, 1.316, 8.587], [4.6, 7.471, 8.973], [7.446, 3.702, 6.818], [9.749, 8.845, 6.216], [0.473, 4.266, 0.465], [6.467, 6.032, 3.658], [9.81, 1.059, 5.243], [2.408, 0.125, 8.977], [5.011, 2.398, 7.513], [9.331, 1.853, 1.114], [10.433, 0.193, 8.106], [3.038, 3.905, 2.114], [5.246, 9.614, 3.208], [5.025, 9.421, 0.273], [2.163, 8.538, 9.705], [2.507, 5.896, 10.553], [10.808, 3.89, 3.26], [6.164, 3.936, 1.916], [7.749, 8.581, 4.272], [5.762, 4.379, 9.382], [2.984, 3.479, 9.235], [2.099, 1.901, 0.648], [0.319, 2.499, 9.326], [2.477, 8.441, 4.29], [8.195, 8.977, 1.404], [8.546, 3.724, 9.095], [10.804, 3.282, 6.576], [6.821, 0.507, 0.992], [2.229, 2.052, 7.22], [7.762, 9.537, 9.589], [2.884, 10.753, 2.813], [2.172, 8.438, 1.562], [8.569, 0.498, 3.072], [5.57, 5.905, 6.661], [2.233, 2.81, 4.481], [0.222, 6.57, 5.306], [5.327, 3.685, 4.659], [1.277, 6.078, 2.814], [8.439, 5.975, 5.896], [2.018, 7.71, 7.088], [7.601, 10.121, 6.767], [7.851, 6.75, 8.919], [0.195, 5.348, 8.448], [1.631, 10.424, 5.862], [4.369, 8.799, 6.183], [8.873, 4.54, 1.044], [8.966, 6.244, 2.948], [4.316, 0.766, 5.61], [4.38, 6.94, 1.987], [0.577, 1.08, 2.956], [2.603, 4.72, 6.533], [10.541, 8.917, 3.877], [10.468, 10.293, 0.619], [6.897, 0.943, 4.98], [4.956, 10.586, 8.278]], "Sn": [[6.833, 4.888, 5.327], [9.701, 3.24, 10.581], [10.49, 5.485, 1.878], [6.007, 6.16, 8.65], [9.74, 2.203, 3.313], [8.442, 10.382, 4.868], [0.498, 1.167, 6.542], [6.231, 10.782, 9.932], [2.416, 3.975, 0.258], [9.067, 9.533, 8.019], [8.513, 7.715, 10.644], [3.755, 9.962, 4.633], [4.753, 0.04, 1.632], [1.4, 3.83, 7.954], [3.688, 1.592, 8.877], [0.908, 8.524, 5.607], [2.411, 1.965, 2.676], [6.049, 0.671, 6.773], [9.271, 7.291, 4.589]]}}, "structure_relaxed_by_dft": {"cubic_cell_side_angstrom": 10.806, "positions_angstrom": {"Ga": [[2.698, 7.227, 2.863], [7.454, 5.21, 2.004], [8.659, 10.781, 1.266], [6.802, 3.164, 8.503]], "In": [[0.832, 9.787, 2.318], [0.744, 0.544, 10.072], [0.83, 7.006, 9.611], [1.385, 4.831, 4.588], [4.657, 4.975, 2.886], [3.305, 9.135, 8.069], [6.463, 2.276, 3.278], [3.767, 2.9, 5.833], [6.501, 8.028, 2.516], [3.698, 6.697, 6.177], [9.28, 4.713, 7.361], [3.646, 7.687, 0.105]], "O": [[7.0, 6.703, 0.887], [9.971, 8.271, 9.18], [8.111, 3.399, 3.855], [4.711, 1.256, 10.538], [4.576, 1.698, 2.677], [10.263, 6.893, 0.45], [3.342, 5.913, 4.279], [7.073, 1.302, 8.588], [4.608, 7.466, 8.95], [7.452, 3.672, 6.794], [9.737, 8.825, 6.222], [0.48, 4.251, 0.472], [6.46, 6.02, 3.645], [9.793, 1.058, 5.241], [2.4, 0.129, 8.955], [5.018, 2.398, 7.508], [9.315, 1.848, 1.105], [10.404, 0.208, 8.101], [3.018, 3.904, 2.127], [5.235, 9.603, 3.204], [5.018, 9.401, 0.272], [2.167, 8.537, 9.692], [2.51, 5.887, 10.529], [10.781, 3.89, 3.26], [6.145, 3.914, 1.894], [7.725, 8.571, 4.271], [5.751, 4.379, 9.373], [2.988, 3.48, 9.227], [2.097, 1.89, 0.649], [0.327, 2.504, 9.304], [2.457, 8.444, 4.278], [8.181, 8.958, 1.406], [8.537, 3.721, 9.079], [10.792, 3.294, 6.556], [6.801, 0.509, 1.006], [2.233, 2.055, 7.209], [7.742, 9.518, 9.578], [2.869, 10.733, 2.812], [2.168, 8.427, 1.547], [8.549, 0.503, 3.07], [5.584, 5.878, 6.649], [2.217, 2.801, 4.484], [0.222, 6.559, 5.304], [5.316, 3.672, 4.641], [1.266, 6.077, 2.814], [8.427, 5.967, 5.883], [2.02, 7.69, 7.081], [7.583, 10.094, 6.754], [7.868, 6.732, 8.887], [0.197, 5.349, 8.443], [1.625, 10.409, 5.871], [4.374, 8.778, 6.169], [8.86, 4.529, 1.039], [8.954, 6.249, 2.938], [4.307, 0.762, 5.615], [4.388, 6.932, 1.981], [0.569, 1.081, 2.955], [2.612, 4.717, 6.532], [10.511, 8.913, 3.88], [10.446, 10.269, 0.618], [6.884, 0.948, 4.972], [4.954, 10.563, 8.265]], "Sn": [[6.842, 4.856, 5.301], [9.692, 3.238, 10.561], [10.473, 5.478, 1.873], [6.016, 6.156, 8.633], [9.72, 2.202, 3.318], [8.43, 10.366, 4.86], [0.499, 1.176, 6.541], [6.217, 10.764, 9.926], [2.421, 3.97, 0.263], [9.05, 9.528, 8.012], [8.503, 7.705, 10.626], [3.749, 9.947, 4.631], [4.727, 0.036, 1.628], [1.405, 3.835, 7.943], [3.681, 1.594, 8.86], [0.906, 8.51, 5.611], [2.4, 1.964, 2.677], [6.047, 0.669, 6.768], [9.255, 7.286, 4.587]]}}, "run_times": ["r²SCAN response to a field in our DFT code, 4 runs (97 to 100 atoms): 28 to 35 s each on one H100."]}